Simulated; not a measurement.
{"formula": "K3CuS2", "space_group": "R-3c", "property": "electric field gradients and quadrupole couplings", "method": {"name": "r²SCAN+rVV10", "program": "dft", "known_error": "In our tests on 74 crystals, 83 quadrupole couplings of various elements lay typically 10% from the measured ones, and within 25% four times in five, though small ones can be far off."}, "notes": ["The gradients are for atoms at rest. Vzz is the tensor's principal value of largest size. A coupling is the size of eQVzz/h, for the isotope's tabulated quadrupole moment Q (Stone, IAEA, INDC(NDS)-0833, 2021).", "The remaining notes are on the crystal's structure and ground state.", "r²SCAN+rVV10 puts Cu's and Ag's filled d levels too high, so such a compound's gap is typically 0.6 to 1.1 eV too narrow, and can close."], "caution": "Some of these results are doubtful; see the notes after them.", "structure": {"cell": {"a": 8.541, "c": 16.973}, "sites": [["K", "18e", 0.2798, 0, 0.25], ["Cu", "6b", 0, 0, 0], ["S", "12c", 0, 0, 0.1248]], "relaxed_in": "r²SCAN+rVV10", "starting_structure": "a calculated one, made by putting other elements into a structure from the Materials Project or the Crystallography Open Database and relaxing it with the learned potential PET-OMat"}, "values": {"sites": {"K": {"Vzz_1e21_V_per_m2": 1.42, "asymmetry": 0.89, "isotope": "39K", "quadrupole_coupling_size_MHz": 2.07, "highest_NQR_line_MHz": 1.17}, "Cu": {"Vzz_1e21_V_per_m2": -11.3, "asymmetry": 0.0, "Vzz_axis": "along c (towards a neighbouring S)", "isotope": "63Cu", "quadrupole_coupling_size_MHz": 60.1, "highest_NQR_line_MHz": 30.0}, "S": {"Vzz_1e21_V_per_m2": 4.23, "asymmetry": 0.0, "isotope": "33S", "quadrupole_coupling_size_MHz": 7.09, "highest_NQR_line_MHz": 3.55}}}, "ground_state": {"method": "r²SCAN+rVV10", "program": "dft", "energy_above_hull_meV_per_atom": 0, "magnetic_order": "none"}, "notes_on_the_results": {"notes": ["By Löwdin's projections, Cu's d orbitals hold 9.77 electrons, and dxy + dx²−y² − (dxz + dyz)/2 − dz² is +0.20, with z along the axis of Vzz. These counts move charge from anions to cations, so they compare only between sites with like neighbours, and to about 0.03 electron. A positive imbalance makes Vzz more positive, but uneven p orbitals, which aren't counted, often outweigh it.", "Where the asymmetry is near 1, Vzz's sign and axis say little.", "The remaining notes are on the crystal's structure and ground state.", "Learned potentials relaxed some other structures of this formula and put them higher, and DFT didn't calculate them, so one may still be lower."]}, "run_times": {"this_property": ["r²SCAN+rVV10 single point with electric field gradients (12 atoms, 5×5×5 k-mesh): 25 s on 4 vCPUs (Intel Xeon).", "r²SCAN+rVV10 single point (12 atoms, 5×5×5 k-mesh): 33 s on 4 vCPUs (Intel Xeon).", "Together these used 3.9 vCPU-minutes."]}}